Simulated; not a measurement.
{"formula": "LiMgN", "space_group": "Pnma", "property": "orbital make-up of the electronic states", "method": {"name": "r²SCAN, with Löwdin's projections of the states", "program": "our DFT code", "known_error": "In our tests on 61 crystals, our DFT code and VASP agreed within 0.05 eV on a centre and 1 point on a share nine times in ten, but another choice of orbitals often changes a share by 10 to 60% of itself, and typically moves a centre by 0.1 eV, or by 0.3 for an early metal's d and 0.7 for a metal's p."}, "notes": ["Our DFT code projects the states on free atoms' orbitals, made orthogonal by Löwdin's method, and our own script averages over energy, so counts and shares are approximate.", "A shell's centre is the mean energy of the middle 80% of its filled states, over all its element's atoms, and its marks are the means around their 10% and 90% points. Its count includes its share of the bonds, so a formally empty shell has one too.", "What a shell has below the lowest energy that is counted, as in the 2s bands of N, O and F, is left out, so its count can be short.", "Energies are from the valence-band top, and states are counted down to −12 eV. A shell may have gaps between its marks, so its centre is a mean and needn't be a level. Weight in a distant band can pull a mark far out, and the centre too.", "The shares of the highest filled and the lowest empty state are means over any states that are degenerate with them. Those within 0.3 eV can differ, since a flatter band nearby can outweigh that state.", "The remaining notes are on the crystal's structure and ground state.", "The gap in r²SCAN is typically 20 to 30% too narrow, by our tests."], "caution": "Some of these results are doubtful; see the notes after them.", "values": {"filled_shells": {"N 2p": {"electrons_per_atom": 5.0, "centre_eV": -1.42, "lower_mark_eV": -3.1, "upper_mark_eV": -0.4}}, "shares_within_0.3_eV_of_the_valence_band_top_percent": {"N 2p": 96, "the rest": 4}, "shares_within_0.3_eV_of_the_conduction_band_bottom_percent": {"N 2p": 3, "the rest": 97}, "shares_of_the_highest_filled_state_percent": {"N 2p": 97, "the rest": 3}, "shares_of_the_lowest_empty_state_percent": {"the rest": 100}}, "structure": {"cell": {"a": 7.13, "b": 3.482, "c": 4.983}, "sites": [["Li", "4c", 0.0968, 0.25, 0.0271], ["Mg", "4c", 0.1437, 0.25, 0.5198], ["N", "4c", 0.3796, 0.25, 0.7691]], "relaxed_in": "r²SCAN", "starting_structure": "a calculated one from the Materials Project"}, "ground_state": {"method": "r²SCAN", "program": "our DFT code", "energy_above_hull_meV_per_atom": 0, "magnetic_order": "none"}, "notes_on_the_results": {"notes": ["The rest of the states lies in shells that aren't named, such as most elements' outer s, or in no orbital, as between the atoms. At the conduction-band bottom it is so large that the named shells are a poor description. Most metals' empty p shells aren't projected on, so their neighbours' counts and shares take in part of that weight."]}, "run_times": {"this_property": ["Our DFT code, r²SCAN single point with density of states (12 atoms, 140 k-points, 1,408-point k-mesh for the density of states): 9 s on 16 vCPUs (AMD EPYC)."]}}